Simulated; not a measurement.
{"formula": "Cu6CrO8", "space_group": "Pm-3", "property": "Bader charges", "method": {"name": "r²SCAN+U (U = 3 eV on Cu and 1 eV on Cr), with Bader's analysis of the density", "program": "our DFT code", "known_error": "In our tests on over 100 crystals, our DFT code's and VASP's mean charges of an element differed by 0.01 e in the median, and by about 0.3 e at most, in perchlorates, where our DFT code's match a calculation with all the electrons."}, "notes": ["A Bader charge is not an oxidation state: in a salt it's usually smaller, and in an alloy it also counts how the atoms share the space.", "Our own script averages the atoms' charges, and gives any maximum of the density on a bond between two like atoms of a non-metal or metalloid to those atoms.", "The remaining notes are on the crystal's structure and ground state.", "In our tests on ten oxides and oxychlorides of divalent Cu, the gap in r²SCAN with a U missed measured ones by 0.4 eV on average, and was from 1.0 too narrow to 0.4 too wide.", "r²SCAN+U can choose the wrong magnetic order, or give one to a crystal that really has none."], "caution": "The crystal's structure or ground state is in some doubt; see the notes after the results.", "values": {"mean_charges_e": {"Cu": 1.1, "Cr": 1.99, "O": -1.07}, "mean_basin_volumes_Å3": {"Cu": 10.1, "Cr": 7.4, "O": 11.1}}, "structure": {"cell": {"a": 5.404}, "sites": [["Cu", "6f", 0.2519, 0, 0.5], ["Cr", "1a", 0, 0, 0], ["O", "8i", 0.2263, 0.2263, 0.2263]], "relaxed_in": "r²SCAN+U (U = 3 eV on Cu and 1 eV on Cr)", "starting_structure": "a calculated one from the Alexandria database"}, "ground_state": {"method": "r²SCAN+U", "program": "our DFT code", "energy_above_hull_meV_per_atom": 156, "magnetic_order": "antiferromagnetic"}, "notes_on_the_results": {"notes": ["The remaining notes are on the crystal's structure and ground state.", "In its magnetic order, a distortion strains the crystal by up to 3.0% and shifts atoms by up to 0.09 Å, which is averaged out in the structure that is given."]}, "run_times": {"this_property": ["Our DFT code, r²SCAN+U single point with Bader charges (30 atoms, 5×5×5 k-mesh, spin-polarised): 97 s on 16 vCPUs (AMD EPYC)."]}}